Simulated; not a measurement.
{"material": "amorphous SiO₂/largely crystalline HfO₂ with an oxide layer of 50% Dy and 50% Sm", "family": "dipole layers between amorphous silica and largely crystalline hafnia", "design": {"dopant": "Dy", "codopant": "Sm", "share": 50}, "added_cations_1e14_per_cm2": {"Dy": 3.63, "Sm": 3.63}, "method": "Learned potentials made this structure. NEP89 quenched the two films, and PET-MAD relaxed them, and then, with every mass set to 25 u, melted the middle of the stack at 5000 K, held it at 3200 K for 4.5 ps, cooled it to 1400 K in 9 ps and then to 100 K, and relaxed it. r²SCAN in our DFT code at 500 eV (PAW, Γ point, dipole correction) then relaxed it for up to 12 steps, towards 0.12 eV/Å. Atoms tagged 0 stayed where the potentials put them, and those tagged 2 moved as one body. The undoped stacks' and crystalline oxides' values were calculated beforehand in our DFT code, with the same PAW files. A threshold shift is the vacuum step of a blank, which is the same stack with a layer of HfO₂, less this stack's. The learned potential is poor for open 4f shells, so it melted Y in place of Dy, and only the DFT relaxation tells the two apart. There Dy is trivalent, with its 4f electrons held in the core, so their levels are left out of the gap. The learned potential is poor for open 4f shells, so it melted Y in place of Sm, and only the DFT relaxation tells the two apart. There Sm is trivalent, with its 4f electrons held in the core, so their levels are left out of the gap.", "check_against_measurements": "This method missed its check: for six elements, differences between mean shifts were 0.32 V off, where 0.25 was allowed and predicting no change gives 0.44. That supports a large change's direction, and not its size. The other quantities are unchecked. Measured with Dy alone, in other stacks: about −0.25 V from a 1 nm cap, of which an unknown share reached the interface (Van Elshocht et al., Journal of Vacuum Science and Technology B 27, 209, 2009). No measured shift was compared for Sm.", "limits": "There is no silicon channel, gate metal or fixed charge, and the layer was put at the interface by hand. The potentials have no explicit long-range electrostatics. PET-MAD's energies favour large dipoles more than r²SCAN's do, so it probably exaggerates differences between layers. The slab's free faces can set its gap. The melt's height is fixed by an assumed volume for each oxide, which the added thickness mostly repeats.", "note": "This is one small glass. Its step scatters from glass to glass by 0.6 to 1.2 V, depending on the layer, so only the mean of many is a prediction. A state's shares are as our DFT code divides it among the atoms, and another division would give other shares.", "caution": "Some of these results are doubtful; see the notes after them.", "zero_of_the_shifts": "The blank only adds HfO₂ to HfO₂, which should shift nothing, yet its vacuum step lies 0.26 ± 0.05 V from that of the stack with no layer, for an unknown cause. So the zero of these shifts is unsure by about that much, and those from the blank were mostly more negative than the measured ones.", "threshold_shift_of_all_cells_V": {"mean": -0.524, "standard_error": 0.077, "cells": 128, "mean_from_the_stack_with_no_layer": -0.259}, "r2SCAN": {"vacuum_step_hafnia_less_silica_eV": 0.548, "slab_gap_eV": 3.49, "highest_filled_state_shares": {"O": 0.94, "Si": 0.0, "Hf": 0.03, "Sm": 0.0, "Dy": 0.02}, "lowest_empty_state_shares": {"O": 0.7, "Si": 0.23, "Hf": 0.0, "Sm": 0.02, "Dy": 0.06}, "threshold_shift_V": -1.936, "largest_force_left_eV_per_angstrom": 0.101, "dopants": {"Dy": {"effective_coordination_number": 4.75, "oxygen_bond_angstrom": 2.213, "share_of_its_oxygens_on_Si": 0.44, "share_of_its_oxygens_on_Hf": 0.56}, "Sm": {"effective_coordination_number": 5.09, "oxygen_bond_angstrom": 2.329, "share_of_its_oxygens_on_Si": 0.44, "share_of_its_oxygens_on_Hf": 0.61}}, "Si_O_Si_bridges": 42, "oxygens_on_one_Si": 12, "O_O_bonds": 0}, "structure_from_the_learned_potentials": {"cell_angstrom": [10.5, 10.5, 29.0], "elements": "O O O Si O O Si Si O O O O O O Si O O Si Si O O O Si O O Si Si Si Si O O O Si Si O O O O O O O O O Si O Si O O O O O O Si Si Si O Si O Si O Si O O Si O Si Si O O O O O O O Hf O O O Hf O O O Hf O O O O Hf Hf Hf O Hf Hf Hf O Hf Hf O Hf O Hf Hf O O O Hf Hf O O O O O Hf O O O Hf O O O Hf Hf O Hf O Hf Hf O O O O O O O O O Hf O O O O O O O O Sm O Sm O O Dy O O Sm O O Dy Dy O O O O Dy Sm", "tags": "00101011101100111000011000001111010101111000110011001100011111110000110021212221121112122211212111211121221221111212221222212111111222112222121211111111111111111111", "positions_angstrom": [[1.993, 1.491, 8.697], [4.124, 2.274, 7.3], [4.835, 9.542, 12.893], [9.264, 4.665, 5.776], [5.903, 0.133, 10.06], [5.684, 2.677, 5.269], [5.249, 9.454, 9.17], [2.285, 3.841, 13.928], [7.506, 3.194, 14.305], [8.797, 4.752, 7.33], [7.111, 1.252, 12.271], [4.175, 7.06, 12.295], [2.145, 7.383, 7.76], [10.11, 0.345, 8.452], [5.262, 3.954, 9.887], [9.75, 5.536, 11.739], [3.727, 3.55, 9.42], [0.971, 0.713, 7.69], [4.201, 2.12, 5.694], [4.209, 0.537, 5.332], [8.827, 8.846, 5.785], [1.12, 3.076, 13.117], [8.653, 10.453, 9.043], [0.707, 1.694, 6.407], [6.186, 9.282, 5.765], [2.077, 8.446, 6.528], [9.853, 7.606, 6.095], [4.667, 9.713, 6.153], [0.512, 1.559, 13.011], [1.341, 0.662, 14.078], [8.798, 3.986, 9.671], [6.37, 4.434, 8.787], [0.854, 7.152, 8.725], [1.029, 6.194, 15.339], [7.365, 2.613, 7.399], [2.877, 4.912, 12.779], [4.688, 10.034, 7.742], [4.163, 8.913, 10.347], [5.372, 4.973, 13.734], [1.008, 8.156, 9.962], [0.689, 0.966, 11.536], [10.065, 7.369, 7.722], [2.804, 2.816, 5.121], [7.881, 3.848, 8.317], [8.529, 9.166, 10.032], [6.779, 1.328, 10.704], [1.689, 9.894, 7.132], [1.978, 3.761, 7.398], [0.389, 5.733, 9.428], [8.25, 6.56, 9.855], [3.549, 8.567, 5.852], [7.71, 10.076, 7.789], [4.979, 8.397, 11.821], [4.463, 5.458, 12.532], [2.926, 2.761, 8.267], [8.186, 3.61, 5.103], [1.425, 3.113, 6.013], [6.279, 8.213, 8.95], [7.837, 1.696, 13.644], [7.359, 0.736, 14.838], [7.444, 7.926, 10.084], [5.903, 2.641, 10.548], [3.363, 2.872, 14.614], [9.419, 5.433, 10.187], [9.304, 6.249, 5.359], [7.235, 2.443, 5.777], [7.643, 9.903, 6.178], [7.726, 0.898, 5.487], [8.155, 1.272, 9.844], [9.451, 1.678, 13.511], [0.268, 4.088, 5.442], [0.856, 7.983, 5.544], [8.312, 4.823, 23.845], [9.025, 8.336, 20.3], [1.767, 3.07, 23.469], [1.933, 2.667, 17.983], [8.309, 1.324, 23.84], [0.296, 10.071, 22.083], [9.682, 8.32, 22.37], [6.918, 1.362, 20.069], [9.63, 2.875, 18.37], [0.294, 3.072, 22.082], [5.304, 8.375, 18.079], [9.538, 10.058, 18.295], [1.613, 10.161, 18.056], [3.019, 10.078, 21.886], [4.146, 8.348, 20.209], [1.768, 10.071, 23.471], [1.768, 6.57, 23.465], [7.019, 6.571, 23.472], [4.238, 1.326, 20.121], [2.985, 3.082, 19.665], [4.434, 8.323, 22.367], [2.851, 10.046, 19.71], [3.062, 8.323, 23.837], [8.186, 10.159, 19.796], [8.272, 6.472, 19.781], [1.312, 8.737, 12.574], [7.015, 3.07, 23.469], [10.166, 6.286, 14.407], [8.121, 2.947, 19.709], [1.614, 9.159, 14.57], [0.619, 1.322, 23.897], [9.478, 4.822, 20.197], [3.062, 4.82, 23.835], [9.682, 1.321, 22.37], [0.391, 1.242, 18.589], [5.871, 8.325, 23.897], [5.544, 3.07, 22.079], [4.178, 10.119, 18.197], [9.479, 1.257, 20.256], [2.032, 7.121, 14.444], [5.557, 1.252, 18.439], [3.021, 6.573, 21.881], [4.276, 4.888, 20.238], [5.546, 6.573, 22.083], [4.429, 1.32, 22.369], [0.621, 4.824, 23.895], [1.082, 6.506, 16.912], [8.27, 10.071, 21.886], [7.017, 10.071, 23.469], [9.68, 4.822, 22.37], [8.312, 8.321, 23.843], [5.52, 5.094, 18.4], [0.621, 8.318, 23.896], [2.913, 6.565, 19.784], [0.254, 8.428, 17.858], [6.307, 4.972, 16.521], [1.603, 8.069, 19.425], [1.75, 1.299, 20.1], [6.668, 9.86, 18.531], [8.269, 6.571, 21.887], [0.296, 6.57, 22.075], [5.87, 4.821, 23.894], [7.046, 4.647, 19.598], [0.267, 1.392, 16.508], [4.433, 4.821, 22.365], [5.868, 1.32, 23.896], [3.015, 3.067, 21.882], [3.061, 1.323, 23.845], [6.56, 6.994, 18.876], [8.266, 3.075, 21.885], [7.176, 2.352, 17.768], [5.548, 10.072, 22.076], [1.636, 4.672, 15.156], [0.995, 6.591, 12.434], [0.272, 8.84, 15.928], [0.138, 4.816, 18.111], [4.088, 6.583, 18.123], [9.326, 4.359, 16.235], [2.469, 1.332, 16.168], [5.012, 5.03, 11.052], [4.932, 1.364, 16.329], [5.427, 3.34, 15.414], [4.592, 3.238, 18.274], [6.538, 7.983, 11.455], [5.371, 10.037, 15.02], [8.844, 2.228, 16.311], [3.193, 9.862, 15.429], [9.462, 6.795, 18.221], [1.829, 4.878, 19.532], [5.764, 8.373, 16.218], [1.868, 9.843, 10.909], [8.112, 5.349, 14.991]]}, "structure_after_r2SCAN": {"cell_angstrom": [10.5, 10.5, 29.0], "elements": "O O O Si O O Si Si O O O O O O Si O O Si Si O O O Si O O Si Si Si Si O O O Si Si O O O O O O O O O Si O Si O O O O O O Si Si Si O Si O Si O Si O O Si O Si Si O O O O O O O Hf O O O Hf O O O Hf O O O O Hf Hf Hf O Hf Hf Hf O Hf Hf O Hf O Hf Hf O O O Hf Hf O O O O O Hf O O O Hf O O O Hf Hf O Hf O Hf Hf O O O O O O O O O Hf O O O O O O O O Sm O Sm O O Dy O O Sm O O Dy Dy O O O O Dy Sm", "tags": "00101011101100111000011000001111010101111000110011001100011111110000110021212221121112122211212111211121221221111212221222212111111222112222121211111111111111111111", "positions_angstrom": [[1.993, 1.491, 8.697], [4.124, 2.274, 7.3], [4.848, 9.476, 12.775], [9.264, 4.665, 5.776], [5.926, 0.057, 10.036], [5.684, 2.677, 5.269], [5.287, 9.392, 9.128], [2.467, 3.713, 13.892], [7.664, 3.063, 14.176], [8.797, 4.752, 7.33], [7.15, 1.146, 12.227], [4.213, 6.966, 12.198], [2.145, 7.383, 7.76], [10.11, 0.345, 8.452], [5.29, 3.909, 9.871], [9.709, 5.463, 11.76], [3.738, 3.552, 9.413], [0.971, 0.713, 7.69], [4.201, 2.12, 5.694], [4.209, 0.537, 5.332], [8.827, 8.846, 5.785], [1.229, 3.021, 13.113], [8.67, 10.427, 9.04], [0.707, 1.694, 6.407], [6.186, 9.282, 5.765], [2.077, 8.446, 6.528], [9.853, 7.606, 6.095], [4.667, 9.713, 6.153], [0.667, 1.488, 12.923], [1.543, 0.55, 13.91], [8.819, 3.952, 9.652], [6.378, 4.424, 8.765], [0.854, 7.152, 8.725], [1.366, 6.152, 15.242], [7.365, 2.613, 7.399], [3.058, 4.755, 12.722], [4.688, 10.034, 7.742], [4.205, 8.8, 10.257], [5.558, 4.987, 13.709], [1.02, 8.194, 9.913], [0.846, 0.976, 11.415], [10.065, 7.369, 7.722], [2.804, 2.816, 5.121], [7.881, 3.848, 8.317], [8.555, 9.12, 9.996], [6.788, 1.262, 10.678], [1.689, 9.894, 7.132], [1.978, 3.761, 7.398], [0.412, 5.742, 9.473], [8.278, 6.515, 9.806], [3.549, 8.567, 5.852], [7.71, 10.076, 7.789], [5.0, 8.308, 11.737], [4.603, 5.392, 12.527], [2.926, 2.761, 8.267], [8.186, 3.61, 5.103], [1.425, 3.113, 6.013], [6.328, 8.166, 8.867], [7.978, 1.572, 13.556], [7.558, 0.584, 14.741], [7.473, 7.879, 10.023], [5.899, 2.557, 10.48], [3.542, 2.708, 14.515], [9.422, 5.393, 10.205], [9.304, 6.249, 5.359], [7.235, 2.443, 5.777], [7.643, 9.903, 6.178], [7.726, 0.898, 5.487], [8.163, 1.244, 9.82], [9.592, 1.532, 13.374], [0.268, 4.088, 5.442], [0.856, 7.983, 5.544], [8.655, 4.682, 23.691], [9.413, 8.197, 20.122], [2.111, 2.93, 23.315], [2.184, 2.589, 17.857], [8.652, 1.183, 23.687], [0.639, 9.931, 21.93], [10.026, 8.18, 22.216], [7.251, 1.228, 19.903], [9.862, 2.686, 18.188], [0.637, 2.932, 21.928], [5.626, 8.224, 17.954], [9.834, 9.947, 18.137], [1.914, 10.046, 17.901], [3.362, 9.938, 21.732], [4.489, 8.204, 20.066], [2.111, 9.931, 23.317], [2.112, 6.429, 23.311], [7.362, 6.43, 23.319], [4.576, 1.218, 19.956], [3.313, 2.962, 19.512], [4.777, 8.182, 22.214], [3.154, 9.889, 19.567], [3.406, 8.182, 23.683], [8.516, 10.015, 19.653], [8.633, 6.324, 19.626], [1.442, 8.645, 12.48], [7.358, 2.93, 23.316], [10.495, 6.222, 14.324], [8.431, 2.818, 19.582], [1.817, 9.059, 14.459], [0.962, 1.181, 23.743], [9.824, 4.665, 20.024], [3.406, 4.68, 23.682], [10.025, 1.181, 22.216], [0.686, 1.108, 18.454], [6.214, 8.184, 23.744], [5.887, 2.929, 21.926], [4.478, 9.94, 18.071], [9.807, 1.116, 20.112], [2.35, 7.049, 14.313], [5.864, 1.078, 18.307], [3.364, 6.432, 21.728], [4.622, 4.752, 20.09], [5.89, 6.432, 21.929], [4.773, 1.18, 22.216], [0.964, 4.683, 23.741], [1.468, 6.487, 16.804], [8.613, 9.931, 21.732], [7.36, 9.931, 23.316], [10.023, 4.681, 22.216], [8.656, 8.181, 23.689], [5.855, 4.991, 18.313], [0.964, 8.178, 23.742], [3.239, 6.442, 19.652], [0.548, 8.298, 17.746], [6.661, 4.922, 16.458], [1.943, 7.974, 19.303], [2.083, 1.169, 19.939], [6.978, 9.722, 18.404], [8.612, 6.431, 21.733], [0.64, 6.43, 21.922], [6.213, 4.68, 23.74], [7.384, 4.516, 19.485], [0.553, 1.274, 16.357], [4.776, 4.68, 22.212], [6.211, 1.18, 23.742], [3.358, 2.926, 21.728], [3.404, 1.182, 23.691], [6.903, 6.869, 18.762], [8.609, 2.934, 21.732], [7.392, 2.244, 17.56], [5.892, 9.932, 21.923], [1.92, 4.602, 15.131], [1.179, 6.446, 12.297], [0.492, 8.732, 15.806], [0.524, 4.608, 17.895], [4.418, 6.457, 17.994], [9.606, 4.162, 15.993], [2.717, 1.181, 16.063], [5.146, 4.973, 11.042], [5.14, 1.15, 16.235], [5.646, 3.21, 15.467], [4.873, 3.146, 18.05], [6.566, 7.918, 11.382], [5.566, 9.901, 14.904], [9.099, 2.072, 16.157], [3.404, 9.728, 15.31], [9.776, 6.656, 18.034], [2.178, 4.753, 19.436], [6.044, 8.253, 16.076], [2.004, 9.808, 10.894], [8.331, 5.278, 14.801]]}, "notes_on_the_results": {"known_limit": "Where our DFT code holds a lanthanide's 4f shell in the core, it uses pslibrary's PAW files with an added f projector. That projector was set by agreement with VASP, so a repeat in VASP isn't wholly independent. "}, "run_times": ["melt and quench of 2 cells with the learned potential PET-MAD, 64 runs (164 atoms): 3,714 to 6,602 s each on 4 vCPUs (AMD EPYC).", "r²SCAN relaxation in our DFT code, 128 runs (164 atoms): 125 to 1,239 s each on 16 vCPUs (AMD EPYC, Intel Xeon).", "HSE06 single point in our DFT code, 4 runs (164 atoms): 522 to 854 s each on 16 vCPUs (AMD EPYC, Intel Xeon)."]}